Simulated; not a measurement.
{"formula": "Pd9CuAl2", "space_group": "P4/mmm", "property": "Bader charges", "method": {"name": "r²SCAN, with Bader's analysis of the density", "program": "our DFT code", "known_error": "In our tests on over 100 crystals, our DFT code's and VASP's mean charges of an element differed by 0.01 e in the median, and by about 0.3 e at most, in perchlorates, where our DFT code's match a calculation with all the electrons."}, "notes": ["Sites are numbered by element in the order of the structure's list, and are given only where an element's atoms differ by 0.05 e or more.", "A Bader charge is not an oxidation state: in a salt it's usually smaller, and in an alloy it also counts how the atoms share the space.", "Our own script averages the atoms' charges, and gives any maximum of the density on a bond between two like atoms of a non-metal or metalloid to those atoms.", "Electrons between the atoms, as in an electride, count as an atom's unless the density has a maximum there."], "values": {"mean_charges_e": {"Pd": -0.43, "Cu": 0.31, "Al": 1.8}, "charges_of_unlike_sites_e": {"Pd1": -0.15, "Pd2": -0.58, "Pd3": -0.55, "Pd4": -0.37}, "mean_basin_volumes_Å3": {"Pd": 16.4, "Cu": 11.4, "Al": 7.0}}, "structure": {"cell": {"a": 3.874, "c": 11.506}, "sites": [["Pd", "1a", 0, 0, 0], ["Pd", "2e", 0, 0.5, 0.5], ["Pd", "2g", 0, 0, 0.3331], ["Pd", "4i", 0, 0.5, 0.1666], ["Cu", "1c", 0.5, 0.5, 0], ["Al", "2h", 0.5, 0.5, 0.3312]], "relaxed_in": "r²SCAN", "starting_structure": "a calculated one from the Alexandria database"}, "ground_state": {"method": "r²SCAN", "program": "our DFT code", "energy_above_hull_meV_per_atom": 63, "magnetic_order": "none"}, "run_times": {"this_property": ["Our DFT code, r²SCAN single point with Bader charges (12 atoms, 486 k-points): 54 s on 4 vCPUs (Intel Xeon)."]}}